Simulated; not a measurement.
{"formula": "K3Sc2NpSe6", "space_group": "C2/m", "property": "relaxed structure and formation energy", "method": {"name": "r²SCAN+rVV10", "program": "dft", "known_error": "On compounds of Pa to Cm in our tests, with or without rVV10, it missed over 50 measured formation enthalpies by 0.07 to 0.08 eV per atom and 147 volumes by 2.2% on average."}, "notes": ["A learned potential took the relaxation's first steps, and DFT finished it. No distortion of lower symmetry was looked for, except any that an order of spins or orbitals brings, so the crystal may be unstable against one.", "In our tests the cohesive energies of 22 transition metals missed by 0.4 eV per atom on average, and a compound carries its elements' errors in proportion.", "In our tests the cohesive energies of Th to Cm missed by up to 1 eV per atom.", "A label such as K1 counts that element's sites, in the structure's order.", "The formation energy is relative to bcc K, hcp Sc (ferromagnetic in r²SCAN+rVV10, unlike the real metal; the moments lower that metal by about 40 meV per Sc atom), α-Np and trigonal Se.", "A partly filled 5f shell has several states in r²SCAN, and a calculation can end in one that is up to 0.1 eV per atom above the lowest, with another gap and another ranking of the magnetic orders.", "The moments on neptunium are the spins alone, without the orbital moment, which opposes the spin and is usually as large or larger. The real moments on neptunium, and their order, may be quite different, or they may vanish.", "Neptunium has no stable isotope, so this crystal is radioactive.", "r²SCAN+rVV10 can choose the wrong magnetic order, or give one to a crystal that really has none."], "caution": "Some of these results are doubtful; see the notes after them.", "values": {"formation_energy_eV_per_atom": -1.85, "cohesive_energy_eV_per_atom": 4.54, "band_gap_eV": 0.76, "gap_is_direct": false, "least_direct_gap_eV": 0.92, "density_g_per_cm3": 4.66, "volume_Å3_per_atom": 27.25, "magnetic_order": "ferromagnetic", "kind_of_order_is_decided_in_this_method": false, "net_moment_μB_per_formula_unit": 4.0, "dimensions_of_bonding": 3, "is_polar": false, "nearest_neighbours_Å": {"Sc–Se": 2.76, "Np–Se": 2.91, "K–Se": 3.17}, "neighbours": {"K1": "6 Se (2 at 3.17 and 4 at 3.30 Å) [KSe₆ octahedron, angles 76 to 104°]", "K2": "6 Se (2 at 3.19, 2 at 3.28 and 2 at 3.31 Å) [KSe₆ octahedron, angles 75 to 105°]", "Sc": "6 Se at 2.76 Å [ScSe₆ octahedron, angles 84 to 93°]", "Np": "6 Se (2 at 2.91 and 4 at 2.92 Å) [NpSe₆ octahedron, angles 85 to 95°]", "Se1": "2 Sc at 2.76 Å, 1 Np at 2.91 Å and 3 K (1 at 3.17 and 2 at 3.28 Å)", "Se2": "2 Sc at 2.76 Å, 1 Np at 2.92 Å and 3 K (1 at 3.19, 1 at 3.30 and 1 at 3.31 Å)"}, "shortest_distances_of_other_pairs_Å": {"K–K": 3.99}}, "structure": {"cell": {"a": 7.08, "b": 12.263, "c": 7.895, "beta": 107.45}, "sites": [["K", "2a", 0, 0, 0], ["K", "4g", 0, 0.3375, 0], ["Sc", "4h", 0, 0.1671, 0.5], ["Np", "2d", 0, 0.5, 0.5], ["Se", "4i", 0.2155, 0, 0.701], ["Se", "8j", 0.2435, 0.3243, 0.7023]], "relaxed_in": "r²SCAN+rVV10", "before_relaxation": {"source": "a calculated one from the Alexandria database", "space_group": "C2/m", "cell": {"a": 7.111, "b": 12.32, "c": 8.001, "beta": 107.28}, "sites": [["K", "2a", 0, 0, 0], ["K", "4g", 0, 0.3357, 0], ["Sc", "4h", 0, 0.167, 0.5], ["Np", "2d", 0, 0.5, 0.5], ["Se", "4i", 0.2189, 0, 0.6986], ["Se", "8j", 0.2401, 0.3264, 0.6991]]}}, "notes_on_the_results": {"notes": ["Another state ties with parallel spins, which are shown by convention.", "Through its 6 Se, Sc shares edges with 3 Sc and 3 Np. Through its 6 Se, Np shares edges with 6 Sc. That count leaves out K.", "No energy above the hull was calculated in this method.", "The magnetic order is undecided, since the lowest states are too close to rank with confidence. The spins lie 7.1 Å or more apart and hardly couple, so they would be paramagnetic at all but the lowest temperatures.", "The gap depends on the order: in r²SCAN+rVV10 and on the same k-points, another state, with opposed spins and no net moment, has a gap that is 0.16 eV wider.", "The band gap is indirect, from Γ to the zone-boundary point k = (0, 1, 0). Both edges of the gap belong to the majority spin. The least direct gap within one spin lies at the zone-boundary point k = (0.5, 0.5, −0.5). r²SCAN puts the filled 5f levels of neptunium too high and the empty ones too low, so the real gap may be much wider than r²SCAN's. Here k is in the reciprocal axes of the conventional cell.", "The f electrons can settle in several states here, and a plain start needn't reach the lowest. So after a first relaxation and search of the magnetic orders, the DFT code searched for it, on coarse settings and with no symmetry imposed. The r²SCAN+rVV10 structure and order were then found again, starting from that search's orbitals, which may have less symmetry than the structure that is given. A lower state may still exist, as in a larger cell. Each search of the orbitals was also tried with a negligible U, of 10⁻⁶ eV, which can change where it ends. The crystal isn't compared with competing phases, since their orbitals weren't searched in that way. The ground state wasn't run with spin–orbit coupling, since such a run can't be started from chosen orbitals here."]}, "run_times": {"relaxation_and_ground_state": ["The learned potential PET-OMat, first guess at the structure, which DFT may not use (12 atoms): 9 s on 4 vCPUs (Intel Xeon).", "r²SCAN+rVV10 single point, 17 runs (spin-polarised): from 50 s (12 atoms, 36 k-points, light settings) to 22 min (24 atoms, 36 k-points) on 4 vCPUs (Intel Xeon), summing to 81 min.", "r²SCAN+rVV10 single point, 11 runs (spin-polarised): from 20 s (24 atoms, 20 k-points, light settings) to 6.3 min (24 atoms, 60 k-points) on 16 vCPUs, summing to 25 min.", "r²SCAN+rVV10 single point (12 atoms, 4×4×4 k-mesh, spin-polarised): 4.6 min on 8 vCPUs (Intel Xeon).", "r²SCAN+rVV10 relaxation, 5 runs (spin-polarised): from 2.2 min (12 atoms, 4×4×4 k-mesh, 6 steps) to 24 min (24 atoms, 72 k-points, 2 steps) on 16 vCPUs (Intel Xeon), summing to 49 min.", "r²SCAN+rVV10 relaxation (24 atoms, 32 k-points, spin-polarised, 2 steps): 3.3 min on 32 vCPUs (Intel Xeon).", "r²SCAN+rVV10 relaxation (12 atoms, 60 k-points, spin-polarised, 11 steps): 75 min on 4 vCPUs (Intel Xeon).", "r²SCAN+rVV10 search for the lowest filling of the orbitals, 2 runs (12 atoms, 8 k-points, spin-polarised, light settings): 2.1 to 3.0 min each on 8 vCPUs (Intel Xeon).", "r²SCAN+rVV10 search for the lowest filling of the orbitals, 4 runs (spin-polarised, light settings): from 52 s (24 atoms, 4 k-points) to 4.3 min (12 atoms, 8 k-points) on 4 vCPUs (Intel Xeon), summing to 9.4 min.", "r²SCAN+rVV10 single point with band energies (12 atoms, 144 k-points, bands at 196 k-points, spin-polarised): 4.6 min on 16 vCPUs (Intel Xeon).", "r²SCAN+rVV10 single point with band energies (12 atoms, 144 k-points, bands at 28 k-points, spin-polarised): 5.5 min on 4 vCPUs (Intel Xeon).", "Together these used 36 vCPU-hours."]}}